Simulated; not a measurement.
{"formula": "SrHg2O2Cl2", "space_group": "P2_1/c", "property": "refractive index and optical absorption", "method": {"name": "r²SCAN by independent particles, moved to HSE06's gap, without excitons, local fields, phonons or spin–orbit coupling", "program": "dft", "known_error": "In our tests on 54 crystals with direct gaps over 1.2 eV, it missed the refractive index measured below the gap by 3% on average, while Abbe numbers were about a quarter too high, and absorption near the edge was often only half the measured."}, "notes": ["If p, d or f levels of Hg form a band edge, spin–orbit coupling mixes them, which can brighten a weak or forbidden transition, though not one that parity forbids, and can shrink the spread between polarisations.", "The onsets share the error of HSE06's gap. In our tests on 150 semiconductors to which it gave 1 to 4 eV, HSE06 missed the measured gap by 0.3 eV on average, and was up to about 1 eV too narrow in ionic ones.", "The remaining notes are on the crystal's structure and ground state.", "The gap in r²SCAN is typically 20 to 30% too narrow, by our tests."], "values": {"refractive_index_at_long_wavelengths": 2.0, "electronic_permittivity": 4.0, "refractive_index_at_589_nm": 2.06, "refractive_index_at_589_nm_by_polarisation": {"along b": 2.03, "at 49° from a": 2.05, "at 17° from c": 2.08}, "birefringence_at_long_wavelengths": 0.04, "birefringence_at_589_nm": 0.049, "abbe_number": 23, "onset_of_direct_absorption_at_1_per_μm_eV": 3.59, "onset_above_band_gap_eV": 0.5, "onset_of_direct_absorption_at_10_per_μm_eV": 4.46, "direct_absorption_at_589_nm_per_μm": 0, "efficiency_of_an_ideal_solar_cell_0.5_μm_thick_by_direct_absorption_percent": 1.4}, "structure": {"cell": {"a": 8.297, "b": 7.104, "c": 11.599, "beta": 122.3}, "sites": [["Sr", "4e", 0.1525, 0.1236, 0.3754], ["Hg", "4e", 0.2331, 0.5628, 0.6054], ["Hg", "4e", 0.3968, 0.6695, 0.3657], ["O", "4e", 0.1521, 0.6826, 0.7289], ["O", "4e", 0.3268, 0.0768, 0.9975], ["Cl", "4e", 0.0925, 0.1776, 0.6273], ["Cl", "4e", 0.4572, 0.6028, 0.1136]], "relaxed_in": "r²SCAN", "starting_structure": "a calculated one from the Materials Project"}, "ground_state": {"method": "r²SCAN", "program": "dft", "energy_above_hull_meV_per_atom": 0, "magnetic_order": "none"}, "notes_on_the_results": {"notes": ["Every transition is moved up by 0.92 eV, which makes the least direct gap 3.14 eV, as in HSE06. The band gap in HSE06 is 3.08 eV, and without phonons nothing is absorbed between the two.", "The transition across r²SCAN's least direct gap, at Γ, is weak: its Kane energy 2|p|²/m is 0.22 eV, as a mean over polarisations. The first transition at that point whose mean Kane energy is 1 eV or more lies 0.83 eV higher.", "Direct absorption that is under 1 per μm, but can still matter in a thick piece, begins at the least direct gap of 3.14 eV.", "Some polarisation reaches 1 per μm at 3.40 eV, and at 3.81 eV all of them do, a spread of 0.41 eV.", "Sunlight (AM1.5G) offers 1.4 mA/cm² above the band gap of 3.08 eV, of which a film 500 nm thick on a mirror, with no reflection at its front, absorbs 0.6. With only the radiative loss of a perfect absorber with that gap, a film's efficiency would be 1.4%."]}, "run_times": {"this_property": ["HSE06 single point with band energies (28 atoms, 18 k-points, bands at 1 k-point): 3.0 min on 32 vCPUs (AMD EPYC).", "r²SCAN single point with independent-particle optics, 2 runs (28 atoms, 36 k-points): 12 s (1 k-point for the optics, 65 empty bands) and 7.9 min (130 empty bands) on 16 vCPUs (AMD EPYC).", "Together these used 3.8 vCPU-hours."]}}